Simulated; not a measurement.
{"formula": "Sr3RhSn3", "space_group": "C2/m", "property": "orbital make-up of the electronic states", "method": {"name": "r²SCAN, with Löwdin's projections of the states", "program": "our DFT code", "known_error": "In our tests on 61 crystals, our DFT code and VASP agreed within 0.05 eV on a centre and 1 point on a share nine times in ten, but another choice of orbitals often changes a share by 10 to 60% of itself, and typically moves a centre by 0.1 eV, or by 0.3 for an early metal's d and 0.7 for a metal's p."}, "notes": ["Our DFT code projects the states on free atoms' orbitals, made orthogonal by Löwdin's method, and our own script averages over energy, so counts and shares are approximate.", "A shell's centre is the mean energy of the middle 80% of its filled states, over all its element's atoms, and its marks are the means around their 10% and 90% points. Its count includes its share of the bonds, so a formally empty shell has one too.", "Energies are from the Fermi level, and states are counted down to −12 eV, or −17 for Sn 5s and Sn 5p. A shell may have gaps between its marks, so its centre is a mean and needn't be a level. Weight in a distant band can pull a mark far out, and the centre too.", "Densities of states are of both spins, and are converged to about 5%, except beside narrow peaks and in dips. Those at the Fermi level are averaged over about 0.1 eV, so beside a steep edge they take in its tail.", "The rest of the states lies in shells that aren't named, such as most elements' outer s, or in no orbital, as between the atoms. Most metals' empty p shells aren't projected on, so their neighbours' counts and shares take in part of that weight.", "The empty d shell of Sr is projected on for the shares, and not for the counts.", "The d shell of Sr is wide enough to take in part of the neighbours' states, so its weight at the Fermi level can be too high.", "These states are calculated without spin–orbit coupling, which would split Sn 5p."], "structure": {"cell": {"a": 11.888, "b": 4.812, "c": 15.792, "beta": 109.68}, "sites": [["Sr", "4i", 0.0186, 0, 0.3862], ["Sr", "4i", 0.0993, 0, 0.9188], ["Sr", "4i", 0.2428, 0, 0.235], ["Rh", "4i", 0.2586, 0, 0.6049], ["Sn", "4i", 0.3291, 0, 0.4582], ["Sn", "4i", 0.3887, 0, 0.9221], ["Sn", "4i", 0.4559, 0, 0.7565]], "relaxed_in": "r²SCAN", "starting_structure": "a calculated one from the Alexandria database"}, "values": {"filled_shells": {"Rh 4d": {"electrons_per_atom": 8.6, "centre_eV": -2.02, "lower_mark_eV": -3.2, "upper_mark_eV": -0.9}, "Sn 5s": {"electrons_per_atom": 1.6, "centre_eV": -7.26, "lower_mark_eV": -8.7, "upper_mark_eV": -4.1}, "Sn 5p": {"electrons_per_atom": 3.4, "centre_eV": -1.98, "lower_mark_eV": -4.1, "upper_mark_eV": -0.5}}, "states_at_the_fermi_level_per_eV_per_atom": 0.52, "mean_states_per_eV_per_atom_in_ranges_from_the_fermi_level": {"−1.5 to 0 eV": 0.69, "−0.3 to 0 eV": 0.41, "0 to 0.3 eV": 0.47, "0 to 1.5 eV": 0.5}, "shares_at_the_fermi_level_percent": {"Sn 5p": 38, "Sr 4d": 32, "Rh 4d": 18, "Sn 5s": 2, "the rest": 9}, "states_at_the_fermi_level_per_eV_per_atom_of_its_element": {"Sr 4d": 0.39, "Rh 4d": 0.65, "Sn 5s": 0.027, "Sn 5p": 0.47}}, "ground_state": {"method": "r²SCAN", "program": "our DFT code", "energy_above_hull_meV_per_atom": 29, "magnetic_order": "none"}, "notes_on_the_results": {"notes": ["Within 1.5 eV of the Fermi level the density of states, per eV and atom and averaged over about 0.1 eV, is highest (1.06) at the lower end of that range. Within 1.5 eV of the Fermi level it is lowest (0.33) at +1.40 eV."]}, "run_times": {"this_property": ["Our DFT code, r²SCAN single point with density of states, 2 runs (14 atoms, 8×8×8 k-mesh, 15×15×15 k-mesh for the density of states): 4.6 to 5.4 min each on 16 vCPUs (AMD EPYC).", "Of these, the runs added for the analysis of the shells (methods run: r²SCAN) used 73 vCPU-minutes.", "Of these, the runs added for the analysis of the Fermi level (methods run: r²SCAN) used 87 vCPU-minutes.", "A calculation may also rest on runs that weren't added for it."]}}